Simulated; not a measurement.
{"series": "A free film of a compound in the phase antipolar orthorhombic (Pbca) with (001) faces, 6 layers of cations thick, at its crystal's own lattice, bare, doped with 1 × (1 La for the host's cation and 1 interstitial H) in the cell", "what_changes": "the compound", "about": "These values are gathered from the members' own records, and the series may have further members that aren't given here. A pair of members is compared in the methods that have both. The methods disagree on it if two put it in opposite orders, each by more than any stated margin, and it's otherwise too close to tell if one is within that margin. Signs are counted likewise. A percentage is null where the mean size is within the margin. Agreement between methods doesn't show that they're right.", "quantities": [{"quantity": "the segregation energy from the middle to the top layer, in eV for each atom of the first-named dopant", "methods_and_checks": ["Single points, in VASP unless another code is named, on r²SCAN+rVV10 structures that the learned potential PET-MAD searched, at 0 K with static nuclei. One-shot HSE06 is HSE06's energy and levels on r²SCAN+rVV10's orbitals, without self-consistency. Each member is in the lowest form that was found to keep its phase and its dopants' depth, and their sites in those needn't be alike. r²SCAN+rVV10's segregation energies, against 4 estimated from annealed surfaces (Y in ZrO2 and Al2O3, Ca in MgO and Mg in Al2O3): 143% off on average (our mark is 50%), and 3 are too large in size; 4 of 4 have the right sign. This missed our marks. Their trends across dopants, and the solution energies, are unchecked. A search with twice the effort, from another seed, found a lower form, by over 0.05 eV a cell, in 3 of 35 of the dopants' depths that keep their phase. The largest gain was 1.05 eV a cell, or 70% of their mean solution energy."], "members": [{"member": "HfO2", "note": "Its record lists doubts. With the dopants in the second layer, the H has ended at the top face, so the values there include its own segregation. With the dopants in the middle, the bonds of a face's layer change by 0.33 Å, though the film passes our mark, so the values that count from it include that rearrangement. Both faces are grooved, as each outer plane has only half of its cations, in ridges. The layers here are equal groups of cations in order of height, so the top one is the ridge and half of the plane under it, and the second has the rest of that plane and half of the next. The middle has that one's other half, so a dopant there can lie as near a face as one in the second layer. Depths count from halfway up the ridge.", "r²SCAN+rVV10": -2.792, "r²SCAN": -2.802, "PBEsol": -2.464, "LDA": -2.344, "one-shot HSE06": -2.678}, {"member": "ZrO2", "note": "Its record lists doubts. With the dopants in the second layer, the H has ended at the top face, so the values there include its own segregation. Both faces are grooved, as each outer plane has only half of its cations, in ridges. The layers here are equal groups of cations in order of height, so the top one is the ridge and half of the plane under it, and the second has the rest of that plane and half of the next. The middle has that one's other half, so a dopant there can lie as near a face as one in the second layer. Depths count from halfway up the ridge.", "r²SCAN+rVV10": -2.279, "r²SCAN": -2.284, "PBEsol": -1.927, "LDA": -1.834, "one-shot HSE06": -2.2}, {"member": "Hf0.5Zr0.5O2", "note": "Its record lists doubts. With the dopants in the second layer, the H has ended at the top face, so the values there include its own segregation. Both faces are grooved, as each outer plane has only half of its cations, in ridges. The layers here are equal groups of cations in order of height, so the top one is the ridge and half of the plane under it, and the second has the rest of that plane and half of the next. The middle has that one's other half, so a dopant there can lie as near a face as one in the second layer. Depths count from halfway up the ridge.", "r²SCAN+rVV10": -2.544, "r²SCAN": -2.572, "PBEsol": -2.225, "LDA": -2.079, "one-shot HSE06": -2.475}], "agreement": {"margin": 0.03, "all methods": {"on_each_member's_sign": {"agree": 3, "disagree": 0}, "on_each_pair's_order": {"agree": 3, "disagree": 0}}, "r²SCAN against r²SCAN+rVV10": {"on_each_member's_sign": {"agree": 3, "disagree": 0}, "on_each_pair's_order": {"agree": 3, "disagree": 0}, "mean_difference": -0.0143, "mean_absolute_difference_as_percent_of_the_mean_size": 0.6, "mean_absolute_difference_in_changes_between_members_as_percent_of_their_mean_size": 4.5}, "PBEsol against r²SCAN+rVV10": {"on_each_member's_sign": {"agree": 3, "disagree": 0}, "on_each_pair's_order": {"agree": 3, "disagree": 0}, "mean_difference": 0.333, "mean_absolute_difference_as_percent_of_the_mean_size": 13.1, "mean_absolute_difference_in_changes_between_members_as_percent_of_their_mean_size": 6.4}, "LDA against r²SCAN+rVV10": {"on_each_member's_sign": {"agree": 3, "disagree": 0}, "on_each_pair's_order": {"agree": 3, "disagree": 0}, "mean_difference": 0.453, "mean_absolute_difference_as_percent_of_the_mean_size": 17.8, "mean_absolute_difference_in_changes_between_members_as_percent_of_their_mean_size": 3.9}, "one-shot HSE06 against r²SCAN+rVV10": {"on_each_member's_sign": {"agree": 3, "disagree": 0}, "on_each_pair's_order": {"agree": 3, "disagree": 0}, "mean_difference": 0.0873, "mean_absolute_difference_as_percent_of_the_mean_size": 3.4, "mean_absolute_difference_in_changes_between_members_as_percent_of_their_mean_size": 8.8}}}, {"quantity": "the segregation energy from the middle to the second layer, in eV for each atom of the first-named dopant", "methods_and_checks": ["Single points, in VASP unless another code is named, on r²SCAN+rVV10 structures that the learned potential PET-MAD searched, at 0 K with static nuclei. One-shot HSE06 is HSE06's energy and levels on r²SCAN+rVV10's orbitals, without self-consistency. Each member is in the lowest form that was found to keep its phase and its dopants' depth, and their sites in those needn't be alike. r²SCAN+rVV10's segregation energies, against 4 estimated from annealed surfaces (Y in ZrO2 and Al2O3, Ca in MgO and Mg in Al2O3): 143% off on average (our mark is 50%), and 3 are too large in size; 4 of 4 have the right sign. This missed our marks. Their trends across dopants, and the solution energies, are unchecked. A search with twice the effort, from another seed, found a lower form, by over 0.05 eV a cell, in 3 of 35 of the dopants' depths that keep their phase. The largest gain was 1.05 eV a cell, or 70% of their mean solution energy."], "members": [{"member": "HfO2", "note": "Its record lists doubts. With the dopants in the second layer, the H has ended at the top face, so the values there include its own segregation. With the dopants in the middle, the bonds of a face's layer change by 0.33 Å, though the film passes our mark, so the values that count from it include that rearrangement. Both faces are grooved, as each outer plane has only half of its cations, in ridges. The layers here are equal groups of cations in order of height, so the top one is the ridge and half of the plane under it, and the second has the rest of that plane and half of the next. The middle has that one's other half, so a dopant there can lie as near a face as one in the second layer. Depths count from halfway up the ridge.", "r²SCAN+rVV10": -1.103, "r²SCAN": -1.114, "PBEsol": -0.914, "LDA": -0.789, "one-shot HSE06": -1.047}, {"member": "ZrO2", "note": "Its record lists doubts. With the dopants in the second layer, the H has ended at the top face, so the values there include its own segregation. Both faces are grooved, as each outer plane has only half of its cations, in ridges. The layers here are equal groups of cations in order of height, so the top one is the ridge and half of the plane under it, and the second has the rest of that plane and half of the next. The middle has that one's other half, so a dopant there can lie as near a face as one in the second layer. Depths count from halfway up the ridge.", "r²SCAN+rVV10": -0.785, "r²SCAN": -0.756, "PBEsol": -0.451, "LDA": -0.334, "one-shot HSE06": -0.699}, {"member": "Hf0.5Zr0.5O2", "note": "Its record lists doubts. With the dopants in the second layer, the H has ended at the top face, so the values there include its own segregation. Both faces are grooved, as each outer plane has only half of its cations, in ridges. The layers here are equal groups of cations in order of height, so the top one is the ridge and half of the plane under it, and the second has the rest of that plane and half of the next. The middle has that one's other half, so a dopant there can lie as near a face as one in the second layer. Depths count from halfway up the ridge.", "r²SCAN+rVV10": -0.926, "r²SCAN": -0.936, "PBEsol": -0.657, "LDA": -0.498, "one-shot HSE06": -0.907}], "agreement": {"margin": 0.03, "all methods": {"on_each_member's_sign": {"agree": 3, "disagree": 0}, "on_each_pair's_order": {"agree": 3, "disagree": 0}}, "r²SCAN against r²SCAN+rVV10": {"on_each_member's_sign": {"agree": 3, "disagree": 0}, "on_each_pair's_order": {"agree": 3, "disagree": 0}, "mean_difference": 0.00267, "mean_absolute_difference_as_percent_of_the_mean_size": 1.8, "mean_absolute_difference_in_changes_between_members_as_percent_of_their_mean_size": 12.6}, "PBEsol against r²SCAN+rVV10": {"on_each_member's_sign": {"agree": 3, "disagree": 0}, "on_each_pair's_order": {"agree": 3, "disagree": 0}, "mean_difference": 0.264, "mean_absolute_difference_as_percent_of_the_mean_size": 28.1, "mean_absolute_difference_in_changes_between_members_as_percent_of_their_mean_size": 45.6}, "LDA against r²SCAN+rVV10": {"on_each_member's_sign": {"agree": 3, "disagree": 0}, "on_each_pair's_order": {"agree": 3, "disagree": 0}, "mean_difference": 0.398, "mean_absolute_difference_as_percent_of_the_mean_size": 42.4, "mean_absolute_difference_in_changes_between_members_as_percent_of_their_mean_size": 43.1}, "one-shot HSE06 against r²SCAN+rVV10": {"on_each_member's_sign": {"agree": 3, "disagree": 0}, "on_each_pair's_order": {"agree": 3, "disagree": 0}, "mean_difference": 0.0537, "mean_absolute_difference_as_percent_of_the_mean_size": 5.7, "mean_absolute_difference_in_changes_between_members_as_percent_of_their_mean_size": 21.1}}}, {"quantity": "the segregation energy from the second to the top layer, in eV for each atom of the first-named dopant", "methods_and_checks": ["Single points, in VASP unless another code is named, on r²SCAN+rVV10 structures that the learned potential PET-MAD searched, at 0 K with static nuclei. One-shot HSE06 is HSE06's energy and levels on r²SCAN+rVV10's orbitals, without self-consistency. Each member is in the lowest form that was found to keep its phase and its dopants' depth, and their sites in those needn't be alike. r²SCAN+rVV10's segregation energies, against 4 estimated from annealed surfaces (Y in ZrO2 and Al2O3, Ca in MgO and Mg in Al2O3): 143% off on average (our mark is 50%), and 3 are too large in size; 4 of 4 have the right sign. This missed our marks. Their trends across dopants, and the solution energies, are unchecked. A search with twice the effort, from another seed, found a lower form, by over 0.05 eV a cell, in 3 of 35 of the dopants' depths that keep their phase. The largest gain was 1.05 eV a cell, or 70% of their mean solution energy."], "members": [{"member": "HfO2", "note": "Its record lists doubts. With the dopants in the second layer, the H has ended at the top face, so the values there include its own segregation. With the dopants in the middle, the bonds of a face's layer change by 0.33 Å, though the film passes our mark, so the values that count from it include that rearrangement. Both faces are grooved, as each outer plane has only half of its cations, in ridges. The layers here are equal groups of cations in order of height, so the top one is the ridge and half of the plane under it, and the second has the rest of that plane and half of the next. The middle has that one's other half, so a dopant there can lie as near a face as one in the second layer. Depths count from halfway up the ridge.", "r²SCAN+rVV10": -1.689, "r²SCAN": -1.689, "PBEsol": -1.55, "LDA": -1.555, "one-shot HSE06": -1.631}, {"member": "ZrO2", "note": "Its record lists doubts. With the dopants in the second layer, the H has ended at the top face, so the values there include its own segregation. Both faces are grooved, as each outer plane has only half of its cations, in ridges. The layers here are equal groups of cations in order of height, so the top one is the ridge and half of the plane under it, and the second has the rest of that plane and half of the next. The middle has that one's other half, so a dopant there can lie as near a face as one in the second layer. Depths count from halfway up the ridge.", "r²SCAN+rVV10": -1.494, "r²SCAN": -1.528, "PBEsol": -1.475, "LDA": -1.5, "one-shot HSE06": -1.501}, {"member": "Hf0.5Zr0.5O2", "note": "Its record lists doubts. With the dopants in the second layer, the H has ended at the top face, so the values there include its own segregation. Both faces are grooved, as each outer plane has only half of its cations, in ridges. The layers here are equal groups of cations in order of height, so the top one is the ridge and half of the plane under it, and the second has the rest of that plane and half of the next. The middle has that one's other half, so a dopant there can lie as near a face as one in the second layer. Depths count from halfway up the ridge.", "r²SCAN+rVV10": -1.617, "r²SCAN": -1.636, "PBEsol": -1.568, "LDA": -1.581, "one-shot HSE06": -1.568}], "agreement": {"margin": 0.03, "all methods": {"on_each_member's_sign": {"agree": 3, "disagree": 0}, "on_each_pair's_order": {"agree": 2, "disagree": 0, "too_close_to_tell": 1}}, "r²SCAN against r²SCAN+rVV10": {"on_each_member's_sign": {"agree": 3, "disagree": 0}, "on_each_pair's_order": {"agree": 3, "disagree": 0}, "mean_difference": -0.0177, "mean_absolute_difference_as_percent_of_the_mean_size": 1.1, "mean_absolute_difference_in_changes_between_members_as_percent_of_their_mean_size": 17.4}, "PBEsol against r²SCAN+rVV10": {"on_each_member's_sign": {"agree": 3, "disagree": 0}, "on_each_pair's_order": {"agree": 2, "disagree": 0, "too_close_to_tell": 1}, "mean_difference": 0.069, "mean_absolute_difference_as_percent_of_the_mean_size": 4.3, "mean_absolute_difference_in_changes_between_members_as_percent_of_their_mean_size": 61.5}, "LDA against r²SCAN+rVV10": {"on_each_member's_sign": {"agree": 3, "disagree": 0}, "on_each_pair's_order": {"agree": 2, "disagree": 0, "too_close_to_tell": 1}, "mean_difference": 0.0547, "mean_absolute_difference_as_percent_of_the_mean_size": 3.7, "mean_absolute_difference_in_changes_between_members_as_percent_of_their_mean_size": 71.8}, "one-shot HSE06 against r²SCAN+rVV10": {"on_each_member's_sign": {"agree": 3, "disagree": 0}, "on_each_pair's_order": {"agree": 3, "disagree": 0}, "mean_difference": 0.0333, "mean_absolute_difference_as_percent_of_the_mean_size": 2.4, "mean_absolute_difference_in_changes_between_members_as_percent_of_their_mean_size": 33.3}}}, {"quantity": "the solution energy in the middle, against the dopants' and the host's own compounds and free H2O at 0 K, in eV for each atom of the first-named dopant", "methods_and_checks": ["Single points, in VASP unless another code is named, on r²SCAN+rVV10 structures that the learned potential PET-MAD searched, at 0 K with static nuclei. One-shot HSE06 is HSE06's energy and levels on r²SCAN+rVV10's orbitals, without self-consistency. Each member is in the lowest form that was found to keep its phase and its dopants' depth, and their sites in those needn't be alike. r²SCAN+rVV10's segregation energies, against 4 estimated from annealed surfaces (Y in ZrO2 and Al2O3, Ca in MgO and Mg in Al2O3): 143% off on average (our mark is 50%), and 3 are too large in size; 4 of 4 have the right sign. This missed our marks. Their trends across dopants, and the solution energies, are unchecked. A search with twice the effort, from another seed, found a lower form, by over 0.05 eV a cell, in 3 of 35 of the dopants' depths that keep their phase. The largest gain was 1.05 eV a cell, or 70% of their mean solution energy."], "members": [{"member": "HfO2", "note": "Its record lists doubts. With the dopants in the second layer, the H has ended at the top face, so the values there include its own segregation. With the dopants in the middle, the bonds of a face's layer change by 0.33 Å, though the film passes our mark, so the values that count from it include that rearrangement. Both faces are grooved, as each outer plane has only half of its cations, in ridges. The layers here are equal groups of cations in order of height, so the top one is the ridge and half of the plane under it, and the second has the rest of that plane and half of the next. The middle has that one's other half, so a dopant there can lie as near a face as one in the second layer. Depths count from halfway up the ridge.", "r²SCAN+rVV10": 0.393, "r²SCAN": 0.503, "PBEsol": 0.346, "LDA": -0.038, "one-shot HSE06": 0.504}, {"member": "ZrO2", "note": "Its record lists doubts. With the dopants in the second layer, the H has ended at the top face, so the values there include its own segregation. Both faces are grooved, as each outer plane has only half of its cations, in ridges. The layers here are equal groups of cations in order of height, so the top one is the ridge and half of the plane under it, and the second has the rest of that plane and half of the next. The middle has that one's other half, so a dopant there can lie as near a face as one in the second layer. Depths count from halfway up the ridge.", "r²SCAN+rVV10": 0.201, "r²SCAN": 0.292, "PBEsol": 0.09, "LDA": -0.259, "one-shot HSE06": 0.283}, {"member": "Hf0.5Zr0.5O2", "note": "Its record lists doubts. With the dopants in the second layer, the H has ended at the top face, so the values there include its own segregation. Both faces are grooved, as each outer plane has only half of its cations, in ridges. The layers here are equal groups of cations in order of height, so the top one is the ridge and half of the plane under it, and the second has the rest of that plane and half of the next. The middle has that one's other half, so a dopant there can lie as near a face as one in the second layer. Depths count from halfway up the ridge.", "r²SCAN+rVV10": 0.258, "r²SCAN": 0.386, "PBEsol": 0.211, "LDA": -0.187, "one-shot HSE06": 0.401}], "agreement": {"margin": 0.03, "all methods": {"on_each_member's_sign": {"agree": 0, "disagree": 3}, "on_each_pair's_order": {"agree": 3, "disagree": 0}}, "r²SCAN against r²SCAN+rVV10": {"on_each_member's_sign": {"agree": 3, "disagree": 0}, "on_each_pair's_order": {"agree": 3, "disagree": 0}, "mean_difference": 0.11, "mean_absolute_difference_as_percent_of_the_mean_size": 38.6, "mean_absolute_difference_in_changes_between_members_as_percent_of_their_mean_size": 19.3}, "PBEsol against r²SCAN+rVV10": {"on_each_member's_sign": {"agree": 3, "disagree": 0}, "on_each_pair's_order": {"agree": 3, "disagree": 0}, "mean_difference": -0.0683, "mean_absolute_difference_as_percent_of_the_mean_size": 24.1, "mean_absolute_difference_in_changes_between_members_as_percent_of_their_mean_size": 33.3}, "LDA against r²SCAN+rVV10": {"on_each_member's_sign": {"agree": 0, "disagree": 3}, "on_each_pair's_order": {"agree": 3, "disagree": 0}, "mean_difference": -0.445, "mean_absolute_difference_as_percent_of_the_mean_size": 156.8, "mean_absolute_difference_in_changes_between_members_as_percent_of_their_mean_size": 15.1}, "one-shot HSE06 against r²SCAN+rVV10": {"on_each_member's_sign": {"agree": 3, "disagree": 0}, "on_each_pair's_order": {"agree": 3, "disagree": 0}, "mean_difference": 0.112, "mean_absolute_difference_as_percent_of_the_mean_size": 39.4, "mean_absolute_difference_in_changes_between_members_as_percent_of_their_mean_size": 31.8}}}, {"quantity": "the solution energy in the top layer, against the dopants' and the host's own compounds and free H2O at 0 K, in eV for each atom of the first-named dopant", "methods_and_checks": ["Single points, in VASP unless another code is named, on r²SCAN+rVV10 structures that the learned potential PET-MAD searched, at 0 K with static nuclei. One-shot HSE06 is HSE06's energy and levels on r²SCAN+rVV10's orbitals, without self-consistency. Each member is in the lowest form that was found to keep its phase and its dopants' depth, and their sites in those needn't be alike. r²SCAN+rVV10's segregation energies, against 4 estimated from annealed surfaces (Y in ZrO2 and Al2O3, Ca in MgO and Mg in Al2O3): 143% off on average (our mark is 50%), and 3 are too large in size; 4 of 4 have the right sign. This missed our marks. Their trends across dopants, and the solution energies, are unchecked. A search with twice the effort, from another seed, found a lower form, by over 0.05 eV a cell, in 3 of 35 of the dopants' depths that keep their phase. The largest gain was 1.05 eV a cell, or 70% of their mean solution energy."], "members": [{"member": "HfO2", "note": "Its record lists doubts. With the dopants in the second layer, the H has ended at the top face, so the values there include its own segregation. With the dopants in the middle, the bonds of a face's layer change by 0.33 Å, though the film passes our mark, so the values that count from it include that rearrangement. Both faces are grooved, as each outer plane has only half of its cations, in ridges. The layers here are equal groups of cations in order of height, so the top one is the ridge and half of the plane under it, and the second has the rest of that plane and half of the next. The middle has that one's other half, so a dopant there can lie as near a face as one in the second layer. Depths count from halfway up the ridge.", "r²SCAN+rVV10": -2.399, "r²SCAN": -2.3, "PBEsol": -2.117, "LDA": -2.381, "one-shot HSE06": -2.174}, {"member": "ZrO2", "note": "Its record lists doubts. With the dopants in the second layer, the H has ended at the top face, so the values there include its own segregation. Both faces are grooved, as each outer plane has only half of its cations, in ridges. The layers here are equal groups of cations in order of height, so the top one is the ridge and half of the plane under it, and the second has the rest of that plane and half of the next. The middle has that one's other half, so a dopant there can lie as near a face as one in the second layer. Depths count from halfway up the ridge.", "r²SCAN+rVV10": -2.077, "r²SCAN": -1.992, "PBEsol": -1.837, "LDA": -2.093, "one-shot HSE06": -1.917}, {"member": "Hf0.5Zr0.5O2", "note": "Its record lists doubts. With the dopants in the second layer, the H has ended at the top face, so the values there include its own segregation. Both faces are grooved, as each outer plane has only half of its cations, in ridges. The layers here are equal groups of cations in order of height, so the top one is the ridge and half of the plane under it, and the second has the rest of that plane and half of the next. The middle has that one's other half, so a dopant there can lie as near a face as one in the second layer. Depths count from halfway up the ridge.", "r²SCAN+rVV10": -2.286, "r²SCAN": -2.187, "PBEsol": -2.014, "LDA": -2.266, "one-shot HSE06": -2.074}], "agreement": {"margin": 0.03, "all methods": {"on_each_member's_sign": {"agree": 3, "disagree": 0}, "on_each_pair's_order": {"agree": 3, "disagree": 0}}, "r²SCAN against r²SCAN+rVV10": {"on_each_member's_sign": {"agree": 3, "disagree": 0}, "on_each_pair's_order": {"agree": 3, "disagree": 0}, "mean_difference": 0.0943, "mean_absolute_difference_as_percent_of_the_mean_size": 4.2, "mean_absolute_difference_in_changes_between_members_as_percent_of_their_mean_size": 4.3}, "PBEsol against r²SCAN+rVV10": {"on_each_member's_sign": {"agree": 3, "disagree": 0}, "on_each_pair's_order": {"agree": 3, "disagree": 0}, "mean_difference": 0.265, "mean_absolute_difference_as_percent_of_the_mean_size": 11.7, "mean_absolute_difference_in_changes_between_members_as_percent_of_their_mean_size": 13.0}, "LDA against r²SCAN+rVV10": {"on_each_member's_sign": {"agree": 3, "disagree": 0}, "on_each_pair's_order": {"agree": 3, "disagree": 0}, "mean_difference": 0.00733, "mean_absolute_difference_as_percent_of_the_mean_size": 0.8, "mean_absolute_difference_in_changes_between_members_as_percent_of_their_mean_size": 11.2}, "one-shot HSE06 against r²SCAN+rVV10": {"on_each_member's_sign": {"agree": 3, "disagree": 0}, "on_each_pair's_order": {"agree": 3, "disagree": 0}, "mean_difference": 0.199, "mean_absolute_difference_as_percent_of_the_mean_size": 8.8, "mean_absolute_difference_in_changes_between_members_as_percent_of_their_mean_size": 20.2}}}, {"quantity": "the change in the top's vacuum level over the bottom's, with the dopants in the top layer, in eV", "methods_and_checks": ["Single points, in VASP unless another code is named, on r²SCAN+rVV10 structures that the learned potential PET-MAD searched, at 0 K with static nuclei. One-shot HSE06 is HSE06's energy and levels on r²SCAN+rVV10's orbitals, without self-consistency. Each member is in the lowest form that was found to keep its phase and its dopants' depth, and their sites in those needn't be alike. It hasn't been checked against measurements. A search with twice the effort, from another seed, found a lower form, by over 0.05 eV a cell, in 3 of 35 of the dopants' depths that keep their phase. The largest gain was 1.05 eV a cell, or 70% of their mean solution energy. A doped film often has several nearly tied forms, and which is lowest can change the vacuum's step by 1 eV, or as much as its whole size."], "members": [{"member": "HfO2", "note": "Its record lists doubts. With the dopants in the second layer, the H has ended at the top face, so the values there include its own segregation. With the dopants in the middle, the bonds of a face's layer change by 0.33 Å, though the film passes our mark, so the values that count from it include that rearrangement. Both faces are grooved, as each outer plane has only half of its cations, in ridges. The layers here are equal groups of cations in order of height, so the top one is the ridge and half of the plane under it, and the second has the rest of that plane and half of the next. The middle has that one's other half, so a dopant there can lie as near a face as one in the second layer. Depths count from halfway up the ridge.", "r²SCAN+rVV10": -1.39, "r²SCAN": -1.39, "PBEsol": -1.31, "LDA": -1.32}, {"member": "ZrO2", "note": "Its record lists doubts. With the dopants in the second layer, the H has ended at the top face, so the values there include its own segregation. Both faces are grooved, as each outer plane has only half of its cations, in ridges. The layers here are equal groups of cations in order of height, so the top one is the ridge and half of the plane under it, and the second has the rest of that plane and half of the next. The middle has that one's other half, so a dopant there can lie as near a face as one in the second layer. Depths count from halfway up the ridge.", "r²SCAN+rVV10": -1.24, "r²SCAN": -1.24, "PBEsol": -1.17, "LDA": -1.18}, {"member": "Hf0.5Zr0.5O2", "note": "Its record lists doubts. With the dopants in the second layer, the H has ended at the top face, so the values there include its own segregation. Both faces are grooved, as each outer plane has only half of its cations, in ridges. The layers here are equal groups of cations in order of height, so the top one is the ridge and half of the plane under it, and the second has the rest of that plane and half of the next. The middle has that one's other half, so a dopant there can lie as near a face as one in the second layer. Depths count from halfway up the ridge.", "r²SCAN+rVV10": -1.35, "r²SCAN": -1.35, "PBEsol": -1.27, "LDA": -1.28}], "agreement": {"margin": 0.05, "all methods": {"on_each_member's_sign": {"agree": 3, "disagree": 0}, "on_each_pair's_order": {"agree": 2, "disagree": 0, "too_close_to_tell": 1}}, "r²SCAN against r²SCAN+rVV10": {"on_each_member's_sign": {"agree": 3, "disagree": 0}, "on_each_pair's_order": {"agree": 2, "disagree": 0, "too_close_to_tell": 1}, "mean_difference": 0.0, "mean_absolute_difference_as_percent_of_the_mean_size": 0.0, "mean_absolute_difference_in_changes_between_members_as_percent_of_their_mean_size": 0.0}, "PBEsol against r²SCAN+rVV10": {"on_each_member's_sign": {"agree": 3, "disagree": 0}, "on_each_pair's_order": {"agree": 2, "disagree": 0, "too_close_to_tell": 1}, "mean_difference": 0.0767, "mean_absolute_difference_as_percent_of_the_mean_size": 5.8, "mean_absolute_difference_in_changes_between_members_as_percent_of_their_mean_size": 6.7}, "LDA against r²SCAN+rVV10": {"on_each_member's_sign": {"agree": 3, "disagree": 0}, "on_each_pair's_order": {"agree": 2, "disagree": 0, "too_close_to_tell": 1}, "mean_difference": 0.0667, "mean_absolute_difference_as_percent_of_the_mean_size": 5.0, "mean_absolute_difference_in_changes_between_members_as_percent_of_their_mean_size": 6.7}}}]}